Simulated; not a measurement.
{"title": "the first reaction of Cl• near the Si–Si back bond of (*GeCl)(*Si)₂SiCl, on Si₀.₅Ge₀.₅(100)-(2×1), with one Cl on each dimer atom, at site 6", "sort": "an etchant's first reaction at a bond", "process": "chemical etching, by neutral molecules or atoms in a vacuum, with no ions, light or solvent", "equation": "the surface + Cl(g) → Cl (on its neighbour Si47), with none of the surface's bonds parted", "notation": "A star marks an atom that is bound to the rest of the solid, a dot a dangling bond, and (g) one molecule or atom in the gas.", "surface": "Si₀.₅Ge₀.₅(100)-(2×1), with one Cl on each dimer atom.", "molecules": ["Cl, chlorine atom"], "method": {"slab": "The slab was cut from the bulk crystal, with 7 atomic layers and an H-capped back. The lowest 2 layers and their H are held. For this record DFT relaxed all but the 32 held atoms of the slab's 80 (Ge₂₈Si₂₈H₁₆Cl₈), in a periodic cell of 11.07 by 11.07 Å at 90° (1.22 nm²) that is 27.5 Å high.", "dft": "Plane-wave PAW DFT, with a cutoff of 510 eV (around which the plane waves fade out), a 2×2 mesh of k-points shifted from Γ by 0.5 and 0.5 of a step, Gaussian smearing of 0.01 eV and a dipole correction. Each gas is one molecule in a box, at the same cutoff. Structures were converged on r²SCAN+rVV10's own forces, to 0.03 eV/Å unless a doubt says otherwise, by our optimiser, in which a learned potential only chooses the next point. Each energy is then a single point with a search for lower electronic states, magnetic ones included. The values in HSE06-D3(BJ), rev-vdW-DF2 and RPBE are such single points on r²SCAN+rVV10's structures, and not those methods' own minima or saddles. RPBE has no dispersion term, so can put a state that dispersion binds, as it does a large adsorbed molecule, far too high.", "search": "Paths were searched with the potential PET-MAD (PET-MAD-S 1.6, learned from r²SCAN without spin), with D3(BJ) added. From 3 choices of reacting atoms it relaxed 111 poses with the bonds half made, tried to climb from 6 of them to saddles, and drove the bonds from 10 other starts, and found 11 paths, repeats included. The choices were of these sorts: at the reacting atom; at its neighbour. 5 of the lowest paths were then tried in DFT. The record gives one that runs downhill from the gas if there is one, and otherwise the lowest, preferring those without side reactions. Each saddle has a negative curvature in DFT, and was followed down on both sides. A lower path, or another reaction altogether, may exist. Any barrier between the gas and the path's start wasn't searched for in DFT. Beside those counts, a second search from 23 new starts, with another learned potential, offered DFT two further paths. The path that is given came from it. Paths that begin after some other reaction were refused.", "clusters": "A value “on a cluster” is the slab's in HSE06-D3(BJ), plus the named method's less HSE06-D3(BJ)'s on H20ClGe6Si3, which is cut from each structure around the reacting atoms, with H on its 20 cut bonds. A gas is its own cluster. Those runs are the DFT code's, all-electron and scalar-relativistic, with the functionals in x2c-TZVPPall with added diffuse functions, and with no counterpoise correction. Whatever the cluster leaves out, such as most of a molecule's binding by dispersion, stays the hybrid's.", "zero_point_terms": "They are harmonic, from the vibrations of 7 atoms at and around the reacting bonds, with all the others held.", "warnings": "The optimiser's points go through the program's interface for dynamics, which can warn of a trajectory's energy whenever the search jumps to an unrelated structure. A real change of electronic state at a given structure shows against its single point, and is then listed as a doubt."}, "known_errors": ["For five abstractions of H from silanes and germane by H or Br atoms in the gas, whose measured activation energies are 0.03 to 0.22 eV, r²SCAN+rVV10 and HSE06-D3(BJ) gave no barrier, and CCSD(T) on r²SCAN+rVV10's paths was 67% too low, so all missed our mark. The highest step of one atom's removal didn't predict the measured activation energies of eight whole etches of Si and SiO₂, and missed our mark. Three of those, all by halogens or their atoms, had a stage for which no path to a stable product was found, and the other five were off by 0.8 eV on average (about 80%).", "In a random 44 steps with a whole barrier, a harder search from another seed moved that by a mean 0.04 eV (3%), and lowered no highest saddle by over 0.05 eV, but in two it found only a barrier 0.3 or 0.5 eV (5 or 48%) higher. Of eight with a partial or stray path, it lowered one by 1.05 eV (75% of those barriers' mean). Of 11 with no barrier, it gave a saddle in one. ", "Energies are electronic ones, extrapolated to no smearing, with no zero-point, thermal or entropy terms and no spin–orbit coupling. They hold for this slab and coverage, and the slab's size wasn't varied for this case.", "Only this bond was searched, so the etchant may react more easily at another. "], "doubts": ["Semilocal DFT spreads an unpaired electron too widely, which usually lowers a radical's barriers, and can remove them.", "Spin–orbit coupling is left out. It lowers a free halogen atom more than a bound one, so energies from the gas are too low, slightly for Cl and most for I.", "The alloy is one random arrangement, with each layer half Ge and every dimer Si–Ge, whereas Ge gathers at a real face.", "Some of these results are doubtful; see the notes after them."], "reacting_bonds": {"mechanism_searched": "A search for the cleavage of just this bond found no path from the whole etchant and surface. So this one asked only for the radical's binding to either of its atoms, and the equation tells what followed.", "how_the_search_began": "at its neighbour", "bonds_to_form": ["Si47–Cl81"]}, "outcome": "One saddle was found on the path. The etchant first binds elsewhere (Ge44–Cl81), so the path starts from there.", "values": [{"quantity": "barrier, from where the etchant first binds", "definition": "The energy of the saddle less that of the path's start.", "eV": {"r²SCAN+rVV10": 0.0, "HSE06-D3(BJ)": 0.0, "rev-vdW-DF2": -0.01, "RPBE": -0.01, "ωB97M-V on a cluster": null}, "agreement": "The slab's 3 methods with dispersion span 0.01 eV.", "zero_point_term_to_add_eV": {"r²SCAN+rVV10": -0.01}}, {"quantity": "saddle's energy from the gas", "definition": "The energy of the saddle less that of the reactants apart. It's negative where the saddle lies below the gas's level.", "eV": {"r²SCAN+rVV10": -1.55, "HSE06-D3(BJ)": -1.31, "rev-vdW-DF2": -1.75, "RPBE": -1.01, "ωB97M-V on a cluster": null}, "agreement": "The slab's 3 methods with dispersion agree on the sign, and span 0.44 eV, or 28% of r²SCAN+rVV10's value. RPBE, without dispersion, has the same sign as r²SCAN+rVV10.", "zero_point_term_to_add_eV": {"r²SCAN+rVV10": 0.01}}, {"quantity": "reverse barrier, for a part of the step", "definition": "The energy of the saddle less that of the path's end.", "eV": {"r²SCAN+rVV10": 0.26, "HSE06-D3(BJ)": 0.28, "rev-vdW-DF2": 0.22, "RPBE": 0.21, "ωB97M-V on a cluster": null}, "agreement": "The slab's 3 methods with dispersion span 0.06 eV, or 23% of r²SCAN+rVV10's value.", "zero_point_term_to_add_eV": {"r²SCAN+rVV10": -0.01}}, {"quantity": "adsorption energy", "definition": "The energy of the adsorbed complex less that of the reactants apart. It's negative where the gas binds, before it reacts. Only places near the reacting sites were searched.", "eV": {"r²SCAN+rVV10": -0.32, "HSE06-D3(BJ)": -0.24, "rev-vdW-DF2": -0.44, "RPBE": -0.13, "ωB97M-V on a cluster": -0.19}, "agreement": "The slab's 3 methods with dispersion agree on the sign, and span 0.20 eV, or 62% of r²SCAN+rVV10's value. RPBE, without dispersion, has the same sign as r²SCAN+rVV10.", "zero_point_term_to_add_eV": {"r²SCAN+rVV10": 0.01}}, {"quantity": "reaction energy", "definition": "The energy of the path's end less that of the reactants apart. It's negative where the step releases energy. The product is the minimum in which this path ends, and may not be the lowest.", "eV": {"r²SCAN+rVV10": -1.81, "HSE06-D3(BJ)": -1.59, "rev-vdW-DF2": -1.98, "RPBE": -1.22, "ωB97M-V on a cluster": null}, "agreement": "The slab's 3 methods with dispersion agree on the sign, and span 0.39 eV, or 22% of r²SCAN+rVV10's value. RPBE, without dispersion, has the same sign as r²SCAN+rVV10.", "zero_point_term_to_add_eV": {"r²SCAN+rVV10": 0.02}}], "notes": ["No rate is given, since the barrier or the vibrations that were calculated don't support one.", "ωB97M-V on a cluster gave no energy for the path's start, the saddle and the path's end. A closed shell or a doublet on the cluster can't stand for the slab's spin."], "states": {"about": "All of these are r²SCAN+rVV10's, unless a key names another method. An atom's number is its place in the cell, and a bonded neighbour is any atom within about 1.3 times the sum of the covalent radii, which at a saddle can be a mere contact. Energies count from the surface before the step, with any arriving gas far away. An imaginary wavenumber is from DFT's curvature along a direction that the optimiser's model gave, so its size is a lower limit. Bader's charges are left out where their basins were doubtful, and on a slab with covalent bonds between like atoms, where their signs can mislead. Löwdin's are on another scale, and are too positive by the electrons that their orbitals miss, as their mean shows. Atoms' moments are Hirshfeld's. A slab's gap and edges are those of the whole thin slab at its k-points, surface states and underside included, so they aren't the material's own. Those points omit Γ, so they can overstate even the slab's gap, and serve only to compare states. The dipole is the whole cell's, and is positive where its positive end is on top.", "in_order": [{"state": "the surface before the step", "is": "a minimum", "bonded_neighbours_Å": {"Si47": "Si55 2.35, Ge38 2.38, Ge39 2.40, Ge50 2.40"}, "loewdin_charges_e": {"Si47": 0.07, "mean of all atoms": 0.04}, "gap_eV": {"r²SCAN+rVV10": 1.48, "HSE06-D3(BJ)": 1.89}, "band_edges_from_the_vacuum_eV": {"r²SCAN+rVV10": {"highest_filled": -6.31, "lowest_empty": -4.83}, "HSE06-D3(BJ)": {"highest_filled": -6.61, "lowest_empty": -4.71}}, "dipole_e_Å": -0.9}, {"state": "the arriving gas", "is": "an atom of Cl", "bonded_neighbours_Å": {"Cl81": "none"}, "loewdin_charges_e": {"Cl81": 0.01, "mean of all atoms": 0.01}, "moments_muB": {"molecule": 1.0, "Cl81": 1.0}}, {"state": "the adsorbed complex", "is": "a minimum off the path, the lowest that was found with the gas whole, which may lie at another site", "energy_eV": -0.32, "lengths_Å": {"Cl81–Cl76": 2.75, "Cl81–Cl77": 3.49}, "bonded_neighbours_Å": {"Cl76": "Ge52 2.19", "Cl77": "Si53 2.03", "Cl81": "none"}, "loewdin_charges_e": {"Cl76": -0.12, "Cl77": -0.14, "Cl81": -0.18, "mean of all atoms": 0.04}, "moments_muB": {"cell": 1.0, "Cl81": 0.75, "Cl76": 0.14}, "gap_eV": {"r²SCAN+rVV10": 0.29, "HSE06-D3(BJ)": 0.82}, "dipole_e_Å": -1.18}, {"state": "the path's start", "is": "a minimum", "energy_eV": -1.55, "lengths_Å": {"Si47–Cl81": 2.8}, "bonded_neighbours_Å": {"Si47": "Si55 2.36, Ge50 2.41, Ge39 2.44, Ge38 2.45", "Cl81": "Ge44 2.35"}, "loewdin_charges_e": {"Si47": 0.14, "Cl81": -0.25, "mean of all atoms": 0.04}, "gap_eV": {"r²SCAN+rVV10": 0.0, "HSE06-D3(BJ)": 0.0}, "dipole_e_Å": -1.02, "other_bonds_since_the_reactants": "Ge44–Cl81 formed"}, {"state": "the saddle", "is": "a saddle", "energy_eV": -1.55, "lengths_Å": {"Si47–Cl81": 2.74}, "imaginary_wavenumber_per_cm": 21, "bonded_neighbours_Å": {"Si47": "Si55 2.36, Ge50 2.41, Ge39 2.44, Ge38 2.47", "Cl81": "Ge44 2.37"}, "loewdin_charges_e": {"Si47": 0.15, "Cl81": -0.25, "mean of all atoms": 0.04}, "gap_eV": {"r²SCAN+rVV10": 0.0, "HSE06-D3(BJ)": 0.0}, "dipole_e_Å": -1.02, "other_bonds_since_the_reactants": "Ge44–Cl81 formed"}, {"state": "the path's end", "is": "a minimum", "energy_eV": -1.81, "lengths_Å": {"Si47–Cl81": 2.15}, "bonded_neighbours_Å": {"Si47": "Cl81 2.15, Si55 2.37, Ge50 2.42, Ge39 2.48, Ge38 2.85", "Cl81": "Si47 2.15"}, "loewdin_charges_e": {"Si47": 0.3, "Cl81": -0.21, "mean of all atoms": 0.04}, "gap_eV": {"r²SCAN+rVV10": 0.0, "HSE06-D3(BJ)": 0.0}, "dipole_e_Å": -1.02}]}, "structures": {"about": "Positions in Å of the reacting groups and the atoms that hold them, with the vacuum along +z. The minima and saddles are r²SCAN+rVV10's. The slab is periodic in its plane, so two bonded atoms may be printed a cell apart.", "the path's start": "Ge38 11.00 8.38 12.40; Ge39 8.33 11.07 12.60; Ge44 6.98 12.34 14.32; Si47 9.72 9.68 14.04; Ge50 8.83 7.73 15.13; Si55 11.61 10.59 15.13; Cl81 8.26 11.17 15.91", "the saddle": "Ge38 10.99 8.39 12.41; Ge39 8.33 11.06 12.59; Ge44 6.97 12.35 14.30; Si47 9.71 9.69 14.06; Ge50 8.83 7.73 15.14; Si55 11.61 10.59 15.13; Cl81 8.27 11.15 15.89", "the path's end": "Ge38 10.97 8.40 12.45; Ge39 8.37 11.03 12.63; Ge44 6.83 12.48 13.95; Si47 9.56 9.85 14.46; Ge50 8.85 7.65 15.18; Si55 11.70 10.58 15.18; Cl81 8.50 10.91 15.99"}, "notes_on_the_results": {"doubts": ["In the path's start, the saddle and the path's end the total moment doesn't fit the number of electrons, since levels are partly filled over the k-points. That is no true spin state of one reacting site."]}, "run_times": ["search for the step's paths with the learned potential PET-MAD and D3(BJ), 2 runs (81 atoms): 1,196 to 2,251 s each on 16 vCPUs (Intel Xeon).", "starts for a second search with the learned potential PET-MAD and D3(BJ), 2 runs (81 atoms): 69 to 196 s each on 8 vCPUs (AMD EPYC, Intel Xeon).", "searches for saddles and their ends with a learned potential, and not DFT, 2 runs (81 atoms): 42 to 85 s each on one shared H100.", "single points on a second search's paths with the learned potential PET-MAD and D3(BJ), 2 runs (81 atoms): 27 to 35 s each on 4 vCPUs (AMD EPYC).", "r²SCAN+rVV10 relaxation, with the learned potential PET-MAD choosing the steps, 9 runs (80 to 81 atoms): 54 to 6,325 s each on 16 vCPUs (AMD EPYC, Intel Xeon).", "r²SCAN+rVV10 single point, with a search for lower electronic states, 12 runs (80 to 81 atoms): 100 to 424 s each on 16 vCPUs (AMD EPYC, AMD EPYC 9755, Intel Xeon, Intel Xeon 6975P-C).", "r²SCAN+rVV10 relaxation of a molecule in the DFT code, with the learned potential PET-MAD choosing the steps (1 atoms): 75 s on 8 vCPUs (AMD EPYC).", "r²SCAN+rVV10 single point of a molecule in the DFT code, with a search for lower electronic states (1 atoms): 127 s on 8 vCPUs (AMD EPYC).", "r²SCAN+rVV10 search for saddles and their ends in the DFT code, with the learned potential PET-MAD choosing the steps, 2 runs (81 atoms): 4,102 to 36,144 s each on 16 vCPUs (Intel Xeon).", "search for the lowest product with the learned potential PET-MAD and D3(BJ) (81 atoms): 261 s on 16 vCPUs (AMD EPYC).", "rev-vdW-DF2 single point of a molecule in the DFT code, with a search for lower electronic states (1 atoms): 102 s on 8 vCPUs (AMD EPYC).", "RPBE single point of a molecule in the DFT code, with a search for lower electronic states (1 atoms): 35 s on 8 vCPUs (AMD EPYC).", "HSE06-D3(BJ) single point of a molecule in the DFT code, with a search for lower electronic states (1 atoms): 33 s on 8 vCPUs (AMD EPYC).", "rev-vdW-DF2 single point, with a search for lower electronic states, 5 runs (80 to 81 atoms): 73 to 220 s each on 16 vCPUs (AMD EPYC, AMD EPYC 9755).", "RPBE single point, with a search for lower electronic states, 5 runs (80 to 81 atoms): 45 to 137 s each on 16 vCPUs (AMD EPYC, Intel Xeon).", "HSE06-D3(BJ) single point, with a search for lower electronic states (80 atoms): 18 s on one H200.", "HSE06-D3(BJ) single point, with a search for lower electronic states, 4 runs (81 atoms): 20 to 25 s each on one H100.", "r²SCAN+rVV10 force constants by finite differences in the DFT code, 8 runs (80 to 81 atoms): 578 to 3,098 s each on 16 vCPUs (AMD EPYC 9755, Intel Xeon 6975P-C).", "r²SCAN+rVV10 force constants by finite differences in the DFT code (1 atoms): 80 s on 8 vCPUs (AMD EPYC).", "rev-vdW-DF2 single points on 3 structures in the DFT code, with a search for lower electronic states (81 atoms): 266 s on 16 vCPUs (AMD EPYC).", "RPBE single points on 3 structures in the DFT code, with a search for lower electronic states (81 atoms): 345 s on 16 vCPUs (AMD EPYC).", "HSE06-D3(BJ) single points on 3 structures in the DFT code, with a search for lower electronic states (81 atoms): 59 s on one H100.", "single points of a molecule or a capped cluster in HSE06-D3(BJ), ωB97M-V, r²SCAN+rVV10, in a triple-zeta basis, in the DFT code, 3 runs (1 to 30 atoms): 4 to 409 s each on 8 vCPUs (AMD EPYC, AMD EPYC 9755).", "search for open lines to the bond with the learned potential PET-MAD and D3(BJ) (81 atoms): 664 s on 16 vCPUs (AMD EPYC).", "r²SCAN+rVV10 search for a direct attack in the DFT code, with the learned potential PET-MAD choosing the steps, 5 runs (81 atoms): 1,808 to 3,751 s each on 16 vCPUs (AMD EPYC).", "search for an intact product with the learned potential PET-MAD and D3(BJ) (81 atoms): 451 s on 16 vCPUs (AMD EPYC)."]}